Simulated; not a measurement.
{"formula": "Y4CoZn", "space_group": "C2/c", "property": "magnetic moments under pressure", "method": {"name": "r²SCAN, from cells of slightly less and more volume with the shape and atoms relaxed, at 0 K", "program": "dft", "known_error": "In our tests of r²SCAN on three strongly magnetic metals, the net moment's fall with pressure was within 12% of the measured one in two of them, but three times too small in YFe₂, and in 29 crystals whose d ln m/d ln V was 1 or more, another meta-GGA found no magnetic order in half, and typically differed by a factor of two in the rest."}, "notes": ["The remaining notes are on the crystal's structure and ground state.", "r²SCAN puts the magnetic metals Cr, Fe and Co too low in energy beside many of their compounds, so one that has been made can seem unstable, most of all where that element is among its competing phases.", "r²SCAN can give a metal moments that are too large, or that the real one lacks, and can choose the wrong order."], "caution": "The crystal's structure or ground state is in some doubt; see the notes after the results.", "structure": {"cell": {"a": 8.325, "b": 12.337, "c": 6.229, "beta": 104.87}, "sites": [["Y", "8f", 0.1035, 0.1707, 0.0363], ["Y", "8f", 0.2079, 0.4201, 0.4179], ["Co", "4e", 0, 0.0032, 0.25], ["Zn", "4e", 0, 0.6292, 0.25]], "relaxed_in": "r²SCAN", "starting_structure": "a calculated one from the Alexandria database"}, "values": {"log_moment_slope_with_log_volume": 1.17, "hydrostatic_bulk_modulus_GPa": 49.1}, "ground_state": {"method": "r²SCAN", "program": "dft", "energy_above_hull_meV_per_atom": 52, "magnetic_order": "antiferromagnetic"}, "notes_on_the_results": {"notes": ["With 2% less and more volume (steps of 0.02 in ln V), and the shape and atoms relaxed, in the same magnetic order, the pressure changes by +1.01 and −0.95 GPa, which is a bulk modulus of 49.1 GPa. Each 1% of volume changes a by 0.28%, b by 0.33% and c by 0.37%, and the angles too.", "The integral of the spin density's size, which is 0.55 μB per atom, changes by −2.48% when squeezed and by +2.20% when stretched, so d ln m/d ln V is 1.17.", "The remaining notes are on the crystal's structure and ground state.", "In its magnetic order, a distortion shifts atoms by up to 0.02 Å, which is averaged out in the structure that is given."]}, "run_times": {"this_property": ["r²SCAN relaxation in a fixed cell, 11 runs (24 atoms, 160 k-points, spin-polarised): from 2.5 min (1 step) to 7.8 min (4 steps) on 16 vCPUs, summing to 50 min."]}}